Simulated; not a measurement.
{"series": "Guests making the same hops into vacancies of amorphous Ni₅₅W₄₅, in which only the guest changes", "guest": "Ti", "host": "amorphous Ni₅₅W₄₅", "what": "One Ti atom on a site of Ni or W, hopping into a vacancy of that site's element beside it. A real glass needn't diffuse by vacancies, which can close up, above all when it's warm.", "method": "Plane-wave PAW DFT in our DFT code, in neutral cells at the host's own lattice, with a Gaussian smearing of 0.1 eV and no vibrational terms. r²SCAN relaxed the atoms to about 0.025 eV/Å, and ran climbing-image elastic bands to 0.06, at the one k-point (¼, ¼, ¼) and without the program's default test that a top has only one unstable direction. Its energies are single points with a search for lower electronic states, on a shifted 2×2×2 mesh, with a smooth cutoff centred on 510 eV, and are extrapolated to no smearing. PBEsol and RPBE have the same structures, scaled to the host's volume in that functional, with no relaxation or search of their own, so a very low barrier can come out negative. They start from r²SCAN's state, or for a foreign guest from V to Ni afresh, with a moment on it.", "search": "The learned potential PET-MAD-S 1.6 tried 24 random vacancies, each with up to three of its nearest like atoms. 18 stayed open at both ends of a hop with a barrier, and each took its easiest such hop. r²SCAN ran 12 of them for the host's own atom, and these are among those that it confirmed. So they aren't a fair sample of all its sites, and probably favour that atom over a guest. A guest starts from that atom's band. The potential also relaxed three bowed paths for it, and r²SCAN ran the lowest that went another way, if that was about as low. Other neighbours' hops, and the vacancy's way back round the guest, weren't tried.", "definitions": "The substitution energy is that of exchanging a host atom for the guest, with both elements as reservoirs. It and the binding count from any lower state to which the host relaxed once its atom was put back (host_settled_by_eV). A vacancy's formation energy is against its own element too. The binding is positive where the guest makes the vacancy cheaper to form. The barrier is the path's top over its start. The activation over the host's own atom is the guest's barrier, less that atom's on the same hop and less the binding. An element's reference is its crystal, relaxed in each functional: hexagonal close-packed Ti; face-centred cubic Ni (μB an atom: 0.7 in r²SCAN, 0.6 in PBEsol, 0.7 in RPBE); body-centred cubic W. A rate is (kT/h) exp(−barrier/kT), with that prefactor assumed, for a guest that is already at the start. It ignores the hop back, and so is no rate of diffusion. Neighbours lie within 0.45 Å of the sum of the two covalent radii. Charges and volumes are Bader's, and are null where the program warned of unstable basins at or beside the guest, and for Be, whose charges proved erratic. Moments are Hirshfeld's, and in a host that is otherwise no magnet a small one on the cell alone may be an artefact. atoms_near lists those within 3.6 Å of the guest, by their x, y and z from it in Å. band is at the one k-point, and gives each image's distance of the guest from its start in Å, and its energy in eV. Of the other bands, an unfinished one was usually stopped as too high, so its top is no saddle, and one to no well ends under 0.05 eV below its top. band's_warnings are the program's own codes. estimated_change_at_a_relaxed_volume_eV comes from the pressures and the bulk modulus, and isn't included in any value.", "lab_check": "This missed its check. In 14 cases in glasses of metals alone, changes between guests in the main method's mean activation over the host's own atom were set against those in measured activation energies of diffusion (Hahn et al., 1987; Dörner and Mehrer, 1991; Sharma et al., 1994; Faupel et al., 2003). They were off by a mean of 0.28 eV, or 99% of their measured size, and 3 of the 6 over 0.3 eV had the right sign. No barrier, binding, substitution energy or vacancy's energy was checked by itself.", "known_errors": "Sites differ, and one guest's barriers in one host scatter by a median 60% of their mean. A missed path leaves a barrier too high. Twice as many bowed paths from another seed moved 48 barriers by a mean of 0.000 eV (0.0% of their mean size). Going from the one k-point to the mesh moved 1309 barriers of voids and vacancies by a mean of 0.05 eV (5% of their mean size), and a 3×3×3 mesh then moved 16 voids' barriers by a mean of 0.02 eV (1% of their mean size). VASP's r²SCAN, on the same structures, differed from 23 barriers by a mean of 0.005 eV (0.5% of their mean size). The test of a top's order left 13 voids' barriers unchanged, 12 of them in metallic glasses. Three more, in trial cells of nitrides, gave no comparison, as the repeat found a lower start. No larger cell was tried.", "the_host": {"cells": "3 periodic cells with no surface, chosen from four or five for a low energy and no strong Bragg peak, though so small a cell can be partly ordered or demixed. Learned potentials quenched them from the melt (NEP89, under 1 GPa, at about 2 and 30 K/ps; PET-MAD-S 1.6 at about 60 K/ps). The learned PET-MAD-S 1.6 annealed each briefly and kept whichever of 520 or more local disturbances, swaps of unlike atoms among them, lowered it, and r²SCAN relaxed it to about zero stress. Such a glass can still settle further, and a deposited film can be more porous, less pure or crystalline.", "atoms_in_a_cell": {"Ni": 55, "W": 45}, "in_r²SCAN_without_spin": {"density_g_cm3": 14.75, "one_cell's_rough_bulk_modulus_GPa": 280, "states_at_the_Fermi_level_per_eV_and_atom": 0.85, "mean_Bader_charges_e": {"Ni": -0.38, "W": 0.46}}}, "over_the_hops": {"on_Ni_sites": {"substitution_energy_eV": {"count": 3, "mean": {"r²SCAN": -0.27, "PBEsol": -0.18, "RPBE": -0.19}, "r²SCAN's_range": [-0.83, 0.04], "r²SCAN's_standard_error": 0.28, "methods'_agreement_beyond_0.05_eV": {"on_each_member's_sign": {"agree": 1, "disagree": 0, "too_close_to_tell": 2}, "on_each_pair's_order": {"agree": 2, "disagree": 0, "too_close_to_tell": 1}}}, "binding_to_the_vacancy_eV": {"count": 2, "mean": {"r²SCAN": 0.02, "PBEsol": 0.0, "RPBE": 0.07}, "r²SCAN's_range": [-0.49, 0.53], "r²SCAN's_standard_error": 0.51, "methods'_agreement_beyond_0.05_eV": {"on_each_member's_sign": {"agree": 2, "disagree": 0}, "on_each_pair's_order": {"agree": 1, "disagree": 0}}}, "barrier_eV": {"count": 1, "mean": {"r²SCAN": 0.07, "PBEsol": 0.01, "RPBE": 0.06}, "methods'_agreement_beyond_0.05_eV": {"on_each_member's_sign": {"agree": 0, "disagree": 0, "too_close_to_tell": 1}}}, "activation_over_the_host's_own_atom_eV": {"count": 1, "mean": {"r²SCAN": -0.77, "PBEsol": -0.71, "RPBE": -0.73}, "methods'_agreement_beyond_0.05_eV": {"on_each_member's_sign": {"agree": 1, "disagree": 0}}}}, "on_W_sites": {"substitution_energy_eV": {"count": 1, "mean": {"r²SCAN": -0.79, "PBEsol": -0.76, "RPBE": -0.74}, "methods'_agreement_beyond_0.05_eV": {"on_each_member's_sign": {"agree": 1, "disagree": 0}}}, "binding_to_the_vacancy_eV": {"count": 1, "mean": {"r²SCAN": 0.07, "PBEsol": 0.03, "RPBE": 0.07}, "methods'_agreement_beyond_0.05_eV": {"on_each_member's_sign": {"agree": 0, "disagree": 0, "too_close_to_tell": 1}}}, "barrier_eV": {"count": 1, "mean": {"r²SCAN": 0.31, "PBEsol": 0.33, "RPBE": 0.34}, "methods'_agreement_beyond_0.05_eV": {"on_each_member's_sign": {"agree": 1, "disagree": 0}}}, "activation_over_the_host's_own_atom_eV": {"count": 1, "mean": {"r²SCAN": -0.71, "PBEsol": -0.62, "RPBE": -0.64}, "methods'_agreement_beyond_0.05_eV": {"on_each_member's_sign": {"agree": 1, "disagree": 0}}}}}, "hops": [{"hop": 1, "cell": 2, "between_sites_of": "Ni", "barrier_eV": {"r²SCAN": 0.07, "PBEsol": 0.01, "RPBE": 0.06}, "end_over_start_eV": {"r²SCAN": -0.59, "PBEsol": -0.66, "RPBE": -0.53}, "substitution_energy_eV": {"r²SCAN": -0.02, "PBEsol": 0.09, "RPBE": 0.06}, "binding_to_the_vacancy_eV": {"r²SCAN": 0.53, "PBEsol": 0.48, "RPBE": 0.56}, "activation_over_the_host's_own_atom_eV": {"r²SCAN": -0.77, "PBEsol": -0.71, "RPBE": -0.73}, "barrier_of_the_host's_own_atom_eV": {"r²SCAN": 0.3, "PBEsol": 0.24, "RPBE": 0.23}, "vacancy's_formation_energy_with_no_guest_eV": {"r²SCAN": 2.0, "PBEsol": 2.16, "RPBE": 1.98}, "log10_of_the_hop's_rate_per_s": {"100 °C": {"r²SCAN": 12.0, "PBEsol": 12.7, "RPBE": 12.1, "spread": 0.7}, "400 °C": {"r²SCAN": 12.6, "PBEsol": 13.0, "RPBE": 12.7, "spread": 0.4}}, "in_r²SCAN": {"with_no_vacancy": {"distance_from_the_site_Å": 0.4, "neighbours": {"Ni": {"count": 5, "shortest_Å": 2.39, "mean_Å": 2.48}, "W": {"count": 9, "shortest_Å": 2.66, "mean_Å": 3.04}}, "charge_e": 1.31, "volume_Å³": 9.2, "moment_μB": 0.0}, "at_the_start": {"neighbours": {"Ni": {"count": 5, "shortest_Å": 2.42, "mean_Å": 2.65}, "W": {"count": 9, "shortest_Å": 2.72, "mean_Å": 3.08}}, "charge_e": 1.41, "volume_Å³": 10.2, "moment_μB": 0.0, "atoms_near": "Ni 0.90 -2.25 -0.16; Ni -2.42 -0.39 -0.29; Ni 1.20 -0.91 -2.04; W 0.29 2.70 0.06; W 2.08 1.11 1.39; Ni 2.15 1.28 -1.16; W -2.03 1.82 1.22; W -1.20 -1.20 -2.48; Ni 0.03 1.60 2.60; W -1.47 -2.70 -0.19; W -1.84 1.84 -1.72; W 2.03 -1.62 1.96; W 0.40 1.41 -2.97; W 3.37 -0.90 -0.38"}, "at_the_top": {"neighbours": {"Ni": {"count": 4, "shortest_Å": 2.4, "mean_Å": 2.64}, "W": {"count": 9, "shortest_Å": 2.71, "mean_Å": 3.12}}, "charge_e": 1.41, "volume_Å³": 10.5, "moment_μB": 0.0, "atoms_near": "Ni -2.29 -0.23 -0.69; Ni 1.13 -2.05 -0.70; W 2.24 1.25 0.88; Ni 1.41 -0.51 -2.40; W -1.84 2.05 0.78; Ni 0.24 1.83 2.20; W 0.51 2.85 -0.34; W -1.26 -2.54 -0.69; W 2.26 -1.39 1.50; W -0.96 -0.92 -2.89; Ni 2.50 1.55 -1.64; W -1.59 2.05 -2.17; Ni -1.91 -1.97 1.98; W -0.01 -0.85 3.34"}, "moving_most_across_the_top": "the guest", "at_the_end": {"neighbours": {"Ni": {"count": 6, "shortest_Å": 2.4, "mean_Å": 2.71}, "W": {"count": 9, "shortest_Å": 2.78, "mean_Å": 3.08}}, "charge_e": 1.42, "volume_Å³": 10.0, "moment_μB": 0.0}, "jump_Å": 1.25, "neighbours_left_behind": 4, "other_atoms_that_moved_over_1_Å": ["Ni 1.0"], "band": [[0.0, 0.0], [0.0, 0.02], [0.2, 0.06], [0.5, 0.12], [0.9, 0.02], [1.1, -0.17], [1.2, -0.44], [1.2, -0.52]], "moved_with_spin": false, "rise_in_the_cell's_pressure_from_start_to_top_GPa": -0.12, "estimated_change_at_a_relaxed_volume_eV": {"barrier": 0.0}}}, {"hop": 2, "cell": 2, "between_sites_of": "W", "barrier_eV": {"r²SCAN": 0.31, "PBEsol": 0.33, "RPBE": 0.34}, "end_over_start_eV": {"r²SCAN": 0.18, "PBEsol": 0.19, "RPBE": 0.22}, "substitution_energy_eV": {"r²SCAN": -0.79, "PBEsol": -0.76, "RPBE": -0.74}, "binding_to_the_vacancy_eV": {"r²SCAN": 0.07, "PBEsol": 0.03, "RPBE": 0.07}, "activation_over_the_host's_own_atom_eV": {"r²SCAN": -0.71, "PBEsol": -0.62, "RPBE": -0.64}, "barrier_of_the_host's_own_atom_eV": {"r²SCAN": 0.96, "PBEsol": 0.93, "RPBE": 0.91}, "vacancy's_formation_energy_with_no_guest_eV": {"r²SCAN": 1.84, "PBEsol": 1.93, "RPBE": 1.64}, "log10_of_the_hop's_rate_per_s": {"100 °C": {"r²SCAN": 8.7, "PBEsol": 8.4, "RPBE": 8.4, "spread": 0.3}, "400 °C": {"r²SCAN": 10.8, "PBEsol": 10.6, "RPBE": 10.6, "spread": 0.2}}, "in_r²SCAN": {"with_no_vacancy": {"distance_from_the_site_Å": 0.1, "neighbours": {"Ni": {"count": 6, "shortest_Å": 2.47, "mean_Å": 2.84}, "W": {"count": 9, "shortest_Å": 2.68, "mean_Å": 2.96}}, "charge_e": 1.34, "volume_Å³": 9.8, "moment_μB": 0.0}, "at_the_start": {"neighbours": {"Ni": {"count": 6, "shortest_Å": 2.47, "mean_Å": 2.73}, "W": {"count": 8, "shortest_Å": 2.74, "mean_Å": 3.02}}, "charge_e": 1.37, "volume_Å³": 10.3, "moment_μB": 0.0, "atoms_near": "Ni -1.59 -1.90 -0.08; Ni 0.18 2.54 0.32; Ni 0.76 1.61 -1.93; Ni 1.64 -1.02 1.94; W 0.32 -1.87 -1.98; W 2.51 1.14 0.26; W 0.16 1.22 2.62; W -2.19 0.09 1.89; Ni -1.51 0.96 -2.30; Ni 2.41 -0.25 -1.90; W -3.10 0.09 -0.54; W -0.56 -1.86 2.53; W 0.61 -3.14 0.40; W 2.75 -1.88 -0.17; Ni -2.20 -1.46 -2.42"}, "at_the_top": {"neighbours": {"Ni": {"count": 6, "shortest_Å": 2.41, "mean_Å": 2.75}, "W": {"count": 6, "shortest_Å": 2.74, "mean_Å": 2.98}}, "charge_e": 1.38, "volume_Å³": 10.6, "moment_μB": 0.0, "atoms_near": "Ni 1.46 1.90 0.26; Ni 1.54 0.48 -1.81; Ni -0.81 -0.09 -2.43; W 0.98 0.04 2.56; W -1.60 -1.07 1.98; W -2.51 -1.04 -0.55; Ni -0.72 -2.72 -0.09; W 2.98 -0.15 0.43; Ni -2.46 1.31 -1.24; W -0.11 2.38 -2.09; Ni -2.88 1.02 1.11; Ni -1.24 1.24 2.88; Ni -1.44 3.06 0.04; W 1.03 -2.65 -1.93"}, "moving_most_across_the_top": "the guest", "at_the_end": {"neighbours": {"Ni": {"count": 9, "shortest_Å": 2.35, "mean_Å": 2.8}, "W": {"count": 5, "shortest_Å": 2.77, "mean_Å": 2.92}}, "charge_e": 1.4, "volume_Å³": 10.3, "moment_μB": 0.0}, "jump_Å": 1.95, "neighbours_left_behind": 6, "other_atoms_that_moved_over_1_Å": [], "band": [[0.0, 0.0], [0.1, 0.02], [0.4, 0.1], [0.9, 0.26], [1.3, 0.33], [1.6, 0.3], [1.9, 0.24]], "moved_with_spin": false, "rise_in_the_cell's_pressure_from_start_to_top_GPa": 0.28, "estimated_change_at_a_relaxed_volume_eV": {"barrier": 0.01}}}, {"hop": 3, "cell": 3, "between_sites_of": "Ni", "no_barrier": "From both sites the guest relaxed to within 1 Å of one place, so it makes no hop between them.", "substitution_energy_eV": {"r²SCAN": -0.83, "PBEsol": -0.74, "RPBE": -0.71}, "binding_to_the_vacancy_eV": {"r²SCAN": -0.49, "PBEsol": -0.48, "RPBE": -0.42}, "barrier_of_the_host's_own_atom_eV": {"r²SCAN": 1.86, "PBEsol": 1.93, "RPBE": 1.76}, "vacancy's_formation_energy_with_no_guest_eV": {"r²SCAN": 0.44, "PBEsol": 0.55, "RPBE": 0.38}, "in_r²SCAN": {"with_no_vacancy": {"distance_from_the_site_Å": 0.1, "neighbours": {"Ni": {"count": 7, "shortest_Å": 2.43, "mean_Å": 2.61}, "W": {"count": 7, "shortest_Å": 2.72, "mean_Å": 2.91}}, "charge_e": 1.38, "volume_Å³": 9.2, "moment_μB": 0.0}, "at_the_start": {"neighbours": {"Ni": {"count": 6, "shortest_Å": 2.47, "mean_Å": 2.68}, "W": {"count": 7, "shortest_Å": 2.57, "mean_Å": 2.81}}, "charge_e": 1.29, "volume_Å³": 9.4, "moment_μB": 0.0, "atoms_near": "Ni -1.88 0.80 -1.38; Ni 2.32 0.42 -0.96; Ni 1.20 -1.59 -1.59; W 1.77 1.09 1.51; Ni 0.31 0.56 -2.51; W -2.25 -1.48 0.25; W 0.56 -2.65 0.60; W -2.36 0.82 1.35; Ni -0.50 2.70 0.81; W -0.35 -1.20 2.59; W 0.79 2.50 -1.19; W -1.20 -1.80 -2.15; Ni -0.41 1.33 2.76; Ni 3.03 -1.78 0.51"}}}, {"hop": 4, "cell": 3, "between_sites_of": "Ni", "no_barrier": "From both sites the guest relaxed to within 1 Å of one place, so it makes no hop between them.", "no_binding": "The guest's places with and without the vacancy are 2.3 Å apart, so the difference between two sites would count as binding.", "doubts": ["At the start, the guest lies over 1 Å from its place in the hop of the host's own atom."], "substitution_energy_eV": {"r²SCAN": 0.04, "PBEsol": 0.12, "RPBE": 0.08}, "barrier_of_the_host's_own_atom_eV": {"r²SCAN": 0.22, "PBEsol": 0.19, "RPBE": 0.18}, "vacancy's_formation_energy_with_no_guest_eV": {"r²SCAN": 1.72, "PBEsol": 1.87, "RPBE": 1.65}, "host_settled_by_eV": {"r²SCAN": 0.02}, "in_r²SCAN": {"with_no_vacancy": {"distance_from_the_site_Å": 0.3, "neighbours": {"Ni": {"count": 7, "shortest_Å": 2.3, "mean_Å": 2.59}, "W": {"count": 6, "shortest_Å": 2.55, "mean_Å": 2.87}}, "charge_e": 1.21, "volume_Å³": 9.1, "moment_μB": 0.0}, "at_the_start": {"neighbours": {"Ni": {"count": 5, "shortest_Å": 2.33, "mean_Å": 2.6}, "W": {"count": 9, "shortest_Å": 2.6, "mean_Å": 3.03}}, "charge_e": 1.28, "volume_Å³": 9.6, "moment_μB": 0.0, "atoms_near": "Ni -1.42 1.82 0.31; Ni -0.13 -2.34 0.90; W 1.87 -1.71 -0.58; Ni -0.74 -2.07 -1.41; Ni 1.35 -1.02 2.08; W 0.70 -0.36 -2.61; W 1.08 2.46 -0.61; W -1.49 -0.29 2.33; W 0.61 1.62 2.21; Ni 2.57 0.68 1.02; W -2.11 0.06 -2.07; W 3.08 0.68 -1.48; W -2.42 -2.57 0.53; W -0.98 2.43 -2.44"}}}], "run_times": ["r²SCAN relaxations and elastic bands in our DFT code, for a hop into a vacancy, 4 runs (99 atoms): 25 to 39 s each on one H200.", "searches for lower electronic states, and single points in r²SCAN, PBEsol and RPBE, in our DFT code, 6 runs (99 to 100 atoms): 46 to 142 s each on one H200.", "a search for paths on the learned potential PET-MAD-S 1.6, 4 runs (99 atoms): 43 to 424 s each on 4 vCPUs (AMD EPYC).", "r²SCAN relaxations and elastic bands in our DFT code, for a hop into a vacancy, 4 runs (99 atoms): 18 to 33 s each on one H100.", "searches for lower electronic states, and single points in r²SCAN, PBEsol and RPBE, in our DFT code, 10 runs (99 to 100 atoms): 38 to 128 s each on one H100.", "r²SCAN relaxations in our DFT code, of a guest on the host's site, 4 runs (100 atoms): 267 to 575 s each on 8 vCPUs (Intel Xeon).", "r²SCAN relaxation of an element's crystal in our DFT code, 3 runs (1 to 2 atoms): 7 to 12 s each on 8 vCPUs (AMD EPYC).", "PBEsol relaxation of an element's crystal in our DFT code, 3 runs (1 to 2 atoms): 7 to 8 s each on 8 vCPUs (AMD EPYC).", "RPBE relaxation of an element's crystal in our DFT code, 3 runs (1 to 2 atoms): 8 s each on 8 vCPUs (AMD EPYC)."]}